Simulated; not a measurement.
{"formula": "InSb3Se6", "space_group": "P2_1/m", "property": "large polarons", "method": {"name": "r²SCAN+rVV10, by Fröhlich's model and Feynman's solution of it, from the band masses, the Born charges and the vibrations at Γ, with the response to a field in r²SCAN", "program": "dft", "known_error": "In our tests on six simple semiconductors and halides, the electrons' coupling lay within 20% of the value that follows from measurements in five (listed by Devreese, arXiv:cond-mat/0004497) and was half of it in CuCl (whose measured phonon we took from memory), and holes, edges of d or f bands and compounds of Pb, Bi or Po weren't tested."}, "notes": ["Spin–orbit coupling is left out. Where an edge is made of the levels of In or Sb or Se, other than s levels, it can change that carrier's mass severalfold, and the other values change with the mass.", "Masses are in electron masses, at the polar phonons' energy from each band edge, and α is the Fröhlich coupling. The model leaves out short-range forces, which can trap a carrier whatever its α.", "Here k is in the reciprocal vectors of the cell that is given."], "caution": "Some of these results are doubtful; see the notes after them.", "values": {"electron_frohlich_coupling": null, "electron_polaron_binding_meV": null, "electron_polaron_mass_m_e": null, "hole_frohlich_coupling": null, "hole_polaron_binding_meV": null, "hole_polaron_mass_m_e": null, "mean_longitudinal_polar_phonon_meV": null}, "structure": {"cell": {"a": 9.44, "b": 3.988, "c": 14.643, "beta": 89.5}, "sites": [["In", "2e", 0.1462, 0.25, 0.4466], ["Sb", "2e", 0.3278, 0.25, 0.9621], ["Sb", "2e", 0.5105, 0.25, 0.6373], ["Sb", "2e", 0.9738, 0.25, 0.2013], ["Se", "2e", 0.0237, 0.25, 0.6136], ["Se", "2e", -0.038, 0.25, -0.0893], ["Se", "2e", 0.3213, 0.25, 0.2976], ["Se", "2e", 0.5911, 0.25, 0.9097], ["Se", "2e", 0.6615, 0.25, 0.4854], ["Se", "2e", 0.6984, 0.25, 0.1831]], "relaxed_in": "r²SCAN+rVV10", "starting_structure": "a calculated one from the Alexandria database"}, "ground_state": {"method": "r²SCAN+rVV10", "program": "dft", "energy_above_hull_meV_per_atom": 12, "magnetic_order": "none"}, "notes_on_the_results": {"notes": ["A polar vibration is so soft that the coupling depends on small errors in the forces. The lowest polar one lies at 21 cm⁻¹, and its kinetic energy is 50% Se, 37% Sb and 13% In. Adding (2.5 meV)² to the square of each vibration's energy changes the coupling by more than our limit of 8%.", "ε∞ is 12.66 and ε₀ is 35.1, and 1/ε∞ − 1/ε₀, as a mean over directions, is 0.0475. The longitudinal polar modes that screen most lie between 8 and 26 meV. One mean stands for them only roughly. Of all this, only ε∞ counts as a value.", "Electrons, at the zone-boundary point k = (0.5, 0, 0): the conductivity mass is 0.20, and α uses ⟨√m⟩² = 0.25. Summed over the polar modes, α is 0.72, and with a mean phonon of 16 meV the length √(ħ/2mω) is 30.3 Å. The polaron is bound by 11.8 meV, and its mass is 0.24. With the band's anisotropy, the coupling is taken to add to the polaron's mass as α = 0.98 would in a round band. By direction and band, the masses run from about 0.12 to 2.3 or more, so one mass stands for them only roughly. Another valley at Γ, 0.07 eV further from the gap, is left out. None of these numbers for the electrons counts as a value, since they rest on that soft vibration.", "Holes, at the zone-boundary point k = (0.5, 0, 0): the conductivity mass is 0.40, and α uses ⟨√m⟩² = 0.50. Summed over the polar modes, α is 1.01, and with a mean phonon of 17 meV the length √(ħ/2mω) is 21.5 Å. The polaron is bound by 17.0 meV, and its mass is 0.50. With the band's anisotropy, the coupling is taken to add to the polaron's mass as α = 1.31 would in a round band. By direction and band, the masses run from about 0.18 to 1.6 or more, so one mass stands for them only roughly. None of these numbers for the holes counts as a value, since they rest on that soft vibration.", "With so narrow a calculated gap, ε∞ and a light band's mass can be far off, and the polarons' values with them.", "The remaining notes are on the crystal's structure and ground state.", "The crystal's relaxation moved far from the starting structure.", "The ground state's band edges weren't searched for again with spin–orbit coupling, so its gap with that may be too wide.", "In r²SCAN+rVV10, a gap as narrow as this crystal's is often half the real one, or less."]}, "run_times": {"this_property": ["r²SCAN+rVV10 finite-difference Γ-point phonons with their ground state, 2 runs (20 atoms): 16 min (72 k-points) and 30 min (264 k-points) on 16 vCPUs.", "r²SCAN DFPT permittivity and Born charges with their ground state (20 atoms, 72 k-points, 120-point k-mesh for the density and further k-points of its own for the field's response): 3.7 min on 16 vCPUs (AMD EPYC).", "r²SCAN+rVV10 single point with band energies, 5 runs (20 atoms, 48 k-points): from 8 s (bands at 10 k-points) to 58 s (bands at 105 k-points) on 16 vCPUs, summing to 99 s.", "Together these used 14 vCPU-hours."]}}